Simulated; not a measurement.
{"formula": "Ag6MnBr12", "space_group": "R-3", "property": "electric field gradients and quadrupole couplings", "method": {"name": "r²SCAN+U+rVV10 (U = 1.7 eV on Mn)", "program": "dft", "known_error": "In our tests on 74 crystals, none a known magnet or with a U, 83 quadrupole couplings lay typically 10% from the measured ones, but small ones can be far off, and in four salts with nearly degenerate d orbitals Fe's Mössbauer splittings were mostly 1.6 to 3 times too large."}, "notes": ["The gradients are for atoms at rest. Vzz is the tensor's principal value of largest size. A coupling is the size of eQVzz/h, for the isotope's tabulated quadrupole moment Q (Stone, IAEA, INDC(NDS)-0833, 2021). A site's number counts its element's sites in the structure's order.", "The gradients are those of the magnetic state, whose order, uneven filling of the orbitals or slight distortion can give a site a gradient or an asymmetry that the structure's symmetry forbids. Where it makes a site's atoms differ, the largest is given. An NQR line leaves out the hyperfine field of that order, which would split it.", "The remaining notes are on the crystal's structure and ground state.", "r²SCAN+U+rVV10 can choose the wrong magnetic order, or give one to a crystal that really has none."], "caution": "Some of these results are doubtful; see the notes after them.", "values": {"sites": {"Ag": {"Vzz_1e21_V_per_m2": -3.29, "asymmetry": 0.57}, "Mn": {"Vzz_1e21_V_per_m2": 0.14, "asymmetry": 0.0, "isotope": "55Mn", "quadrupole_coupling_size_MHz": 1.09, "highest_NQR_line_MHz": 0.328}, "Br1": {"Vzz_1e21_V_per_m2": -33.4, "asymmetry": 0.56, "Vzz_axis": "at 79° to its shortest bond (to Ag)", "isotope": "79Br", "quadrupole_coupling_size_MHz": 249, "highest_NQR_line_MHz": 131}, "Br2": {"Vzz_1e21_V_per_m2": -25.5, "asymmetry": 0.09, "Vzz_axis": "at 88° to its shortest bond (to Mn)", "isotope": "79Br", "quadrupole_coupling_size_MHz": 191, "highest_NQR_line_MHz": 95.5}}}, "structure": {"cell": {"a": 11.695, "c": 12.838}, "sites": [["Ag", "18f", 0.0293, 0.266, 0.6681], ["Mn", "3a", 0, 0, 0], ["Br", "18f", 0.0106, 0.1885, 0.3749], ["Br", "18f", -0.0031, 0.1822, 0.882]], "relaxed_in": "r²SCAN+U+rVV10 (U = 1.7 eV on Mn)", "starting_structure": "a calculated one from the Alexandria database"}, "ground_state": {"method": "r²SCAN+U+rVV10", "program": "dft", "energy_above_hull_meV_per_atom": 46, "magnetic_order": "ferromagnetic"}, "notes_on_the_results": {"notes": ["By Löwdin's projections, Br1's p orbital along the axis of Vzz holds 1.97 electrons, and the two across it 1.72 each on average; Br2's p orbital along the axis of Vzz holds 1.96 electrons, and the two across it 1.77 each on average. These counts move charge from anions to cations, so they compare only between sites with like neighbours, and to about 0.03 electron. In our tests such counts followed large changes of a gradient, but not always those of about 10%.", "At Ag and Mn, a coarser mesh of k-points may change the gradient by up to a quarter, or by 0.04 × 10²¹ V/m² where it is small.", "The remaining notes are on the crystal's structure and ground state.", "The crystal's relaxation moved far from the starting structure.", "The crystal's strongest bonds, judged by their lengths, formed layers before its relaxation, and now form a three-dimensional network.", "The electrons with a U may settle in several states, and this is the lowest that a search found in this cell.", "The crystal comes out as a metal with its U, which suits insulators: a U favours moments, and an order of charges or orbitals that would open a gap can be missed."]}, "run_times": {"this_property": ["r²SCAN+U+rVV10 single point with electric field gradients, 2 runs (19 atoms, spin-polarised): 71 s (196 k-points) and 3.2 min (432 k-points) on 16 vCPUs (Intel Xeon).", "r²SCAN+U+rVV10 single point (19 atoms, 256 k-points, spin-polarised): 2.3 min on 16 vCPUs (Intel Xeon).", "Together these used 1.8 vCPU-hours."]}}